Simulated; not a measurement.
{"formula": "In3CrF6", "space_group": "R-3", "property": "effective masses", "method": {"name": "r²SCAN+U without spin–orbit coupling or phonons, as the bare bands' conductivity masses, averaged over each edge's carriers at 300 K", "program": "The DFT code and BoltzTraP2 26.3.1", "known_error": "We have no test on magnets, whose masses depend strongly on the functional and the U."}, "notes": ["A carrier's mass is the harmonic mean over directions.", "The distance to the next band is the least at one k-point, among the states within 0.1 eV of the edge.", "A density-of-states mass is that of one band with both spins which would hold as many carriers.", "Spin–orbit coupling on its heavy atoms can change the masses markedly.", "The moments are held in their order, which a real crystal may have lost at 300 K. Another order, even of nearly the same energy, can halve or double a heavy mass.", "These masses can depend strongly on the U, and with the same U two codes differed by a quarter in one of our tests. Real carriers in such a crystal may hop as small polarons, which are left out.", "The remaining notes are on the crystal's structure and ground state.", "In our tests on five chlorides and bromides, the gap in r²SCAN with a U was up to 1.5 eV too narrow. We have tested no fluoride, whose gap may be several eV too narrow.", "r²SCAN+U can choose the wrong magnetic order, or give one to a crystal that really has none."], "caution": "Some of these results are doubtful; see the notes after them.", "values": {"electron_mass_mₑ": 0.8, "electron_masses_by_direction_mₑ": {"in the ab plane": 0.83, "along c": 0.74}, "electron_density_of_states_mass_mₑ": 0.79, "effective_density_of_conduction_states_at_300_K_per_cm3": 1.8e+19, "conduction_bottom_at": "Γ", "distance_to_the_next_conduction_band_of_its_spin_eV": 0.0, "distance_to_the_conduction_bottom_of_the_other_spin_eV": 0.49, "hole_mass_mₑ": 0.79, "hole_masses_by_direction_mₑ": {"in the ab plane": 0.66, "along c": 1.3}, "hole_density_of_states_mass_mₑ": 2.3, "effective_density_of_valence_states_at_300_K_per_cm3": 8.6e+19, "valence_top_at": "Γ", "distance_to_the_next_valence_band_of_its_spin_eV": 0.0, "distance_to_the_valence_top_of_the_other_spin_eV": 0.01}, "structure": {"cell": {"a": 8.914, "c": 14.353}, "sites": [["In", "18f", 0.0294, 0.2395, 0.2502], ["Cr", "3a", 0, 0, 0], ["Cr", "3b", 0, 0, 0.5], ["F", "18f", 0.0898, 0.2071, 0.5738], ["F", "18f", 0.0991, 0.8951, 0.9223]], "relaxed_in": "r²SCAN+U (U = 1 eV on Cr)", "starting_structure": "a calculated one from the Alexandria database"}, "ground_state": {"method": "r²SCAN+U", "program": "dft", "energy_above_hull_meV_per_atom": 20, "magnetic_order": "ferromagnetic", "kind_of_order_is_decided_in_this_method": false}, "notes_on_the_results": {"notes": ["Two bands of one spin meet at the conduction bottom.", "Two bands of one spin meet at the valence top.", "The remaining notes are on the crystal's structure and ground state.", "The magnetic order is undecided, since the lowest states are too close to rank with confidence.", "The gap depends on the order: in r²SCAN+U and on the same k-points, another state, with opposed spins and no net moment, has a gap that is 0.18 eV wider."]}, "run_times": {"this_property": ["r²SCAN+U single point with band energies, 6 runs (20 atoms, 6×6×6 k-mesh, spin-polarised): from 21 s (bands at 32 k-points) to 2.0 min (bands at 258 k-points) on 16 vCPUs (AMD EPYC), summing to 5.8 min.", "BoltzTraP2, band interpolation and Boltzmann transport (20 atoms, 7 bands, 755 irreducible k-points): 21 s on 4 vCPUs (AMD EPYC).", "Together these used 94 vCPU-minutes."]}}